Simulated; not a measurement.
{"series": "The double Shockley stacking fault (6,2) on (0 0 0 1) in 4H-SiC, by biaxial strain", "what_changes": "the biaxial strain", "about": "These values are gathered from the members' own records, and the series may have further members that aren't given here. A pair of members is compared in the methods that have both. The methods disagree on it if two put it in opposite orders, each by more than any stated margin, and it's otherwise too close to tell if one is within that margin. Signs are counted likewise. A percentage is null where the mean size is within the margin. Agreement between methods doesn't show that they're right.", "quantities": [{"quantity": "the fault's energy, in mJ/m²", "methods_and_checks": [{"for": ["−2% of biaxial strain", "+2% of biaxial strain"], "about": "r²SCAN relaxed a member in the DFT code, with plane waves and PAW, and any other functional is a single point on that structure, scaled to its own volume but for HSE06 and TASK. The strain lies in the fault's plane, and the crystal is free along the normal. Against measured intrinsic, I2 and single Shockley faults in 20 semiconductors, the median error was 10% (6 mJ/m²) in r²SCAN, 11% in HSE06, 18% in PBEsol and 29% in LDA. r²SCAN missed by a factor of 1.7 to 4.6 in ZnO, where it was low, and in GaN, InN, BeO, ZnS and ZnSe, where it was high. Other stackings' energies weren't checked. The effect of strain or of carriers hasn't been checked against measurements."}, {"for": ["none"], "about": "r²SCAN relaxed a member in the DFT code, with plane waves and PAW, and any other functional is a single point on that structure, scaled to its own volume but for HSE06 and TASK. Against measured intrinsic, I2 and single Shockley faults in 20 semiconductors, the median error was 10% (6 mJ/m²) in r²SCAN, 11% in HSE06, 18% in PBEsol and 29% in LDA. r²SCAN missed by a factor of 1.7 to 4.6 in ZnO, where it was low, and in GaN, InN, BeO, ZnS and ZnSe, where it was high. Other stackings' energies weren't checked."}], "members": [{"member": "−2% of biaxial strain", "r2SCAN": 20.9, "HSE06": 28.6, "PBEsol": 40.7, "LDA": 39.4}, {"member": "none", "r2SCAN": -0.1, "HSE06": 10.0, "PBEsol": 20.0, "LDA": 18.6}, {"member": "+2% of biaxial strain", "r2SCAN": -22.7, "HSE06": -10.0, "PBEsol": -1.4, "LDA": -2.9}], "agreement": {"margin": 2.0, "all methods": {"on_each_member's_sign": {"agree": 1, "disagree": 0, "too_close_to_tell": 2}, "on_each_pair's_order": {"agree": 3, "disagree": 0}}, "HSE06 against r2SCAN": {"on_each_member's_sign": {"agree": 2, "disagree": 0, "too_close_to_tell": 1}, "on_each_pair's_order": {"agree": 3, "disagree": 0}, "mean_difference": 10.2, "mean_absolute_difference_as_percent_of_the_mean_size": 69.8, "mean_absolute_difference_in_changes_between_members_as_percent_of_their_mean_size": 11.5}, "PBEsol against r2SCAN": {"on_each_member's_sign": {"agree": 1, "disagree": 0, "too_close_to_tell": 2}, "on_each_pair's_order": {"agree": 3, "disagree": 0}, "mean_difference": 20.4, "mean_absolute_difference_as_percent_of_the_mean_size": 140.0, "mean_absolute_difference_in_changes_between_members_as_percent_of_their_mean_size": 3.4}, "LDA against r2SCAN": {"on_each_member's_sign": {"agree": 2, "disagree": 0, "too_close_to_tell": 1}, "on_each_pair's_order": {"agree": 3, "disagree": 0}, "mean_difference": 19.0, "mean_absolute_difference_as_percent_of_the_mean_size": 130.4, "mean_absolute_difference_in_changes_between_members_as_percent_of_their_mean_size": 3.0}}}, {"quantity": "the narrowing of the gap in the repeated cell, in eV", "methods_and_checks": [{"for": ["−2% of biaxial strain", "+2% of biaxial strain"], "about": "Repeating the fault confines an edge that it doesn't bind, which lessens a narrowing or makes it negative. A lone fault has no such part. r²SCAN relaxed a member in the DFT code, with plane waves and PAW, and any other functional is a single point on that structure, scaled to its own volume but for HSE06 and TASK. Against 12 measured falls of an exciton's energy at stacking faults, HSE06's narrowing had a median error of 23% (0.03 eV). It was within 15% for six of seven faults in 4H-SiC and 78% too large for the (4,1) fault, and 31 to 52% too small in GaN, ZnO and GaAs. Other boundaries' levels weren't checked. Cells half as long again moved five narrowings by 0.02 eV (14%) on average, and more than doubled 3C-SiC's, which is polar. The effect of strain or of carriers hasn't been checked against measurements."}, {"for": ["none"], "about": "Repeating the fault confines an edge that it doesn't bind, which lessens a narrowing or makes it negative. A lone fault has no such part. r²SCAN relaxed a member in the DFT code, with plane waves and PAW, and any other functional is a single point on that structure, scaled to its own volume but for HSE06 and TASK. Against 12 measured falls of an exciton's energy at stacking faults, HSE06's narrowing had a median error of 23% (0.03 eV). It was within 15% for six of seven faults in 4H-SiC and 78% too large for the (4,1) fault, and 31 to 52% too small in GaN, ZnO and GaAs. Other boundaries' levels weren't checked. Cells half as long again moved five narrowings by 0.02 eV (14%) on average, and more than doubled 3C-SiC's, which is polar."}], "members": [{"member": "−2% of biaxial strain", "HSE06": 0.638, "r2SCAN": 0.612, "TASK": 0.677}, {"member": "none", "HSE06": 0.7, "r2SCAN": 0.673, "TASK": 0.742}, {"member": "+2% of biaxial strain", "HSE06": 0.678, "r2SCAN": 0.664, "TASK": 0.771}], "agreement": {"margin": 0.01, "all methods": {"on_each_member's_sign": {"agree": 3, "disagree": 0}, "on_each_pair's_order": {"agree": 2, "disagree": 1}}, "r2SCAN against HSE06": {"on_each_member's_sign": {"agree": 3, "disagree": 0}, "on_each_pair's_order": {"agree": 2, "disagree": 0, "too_close_to_tell": 1}, "mean_difference": -0.0223, "mean_absolute_difference_as_percent_of_the_mean_size": 3.3, "mean_absolute_difference_in_changes_between_members_as_percent_of_their_mean_size": 21.0}, "TASK against HSE06": {"on_each_member's_sign": {"agree": 3, "disagree": 0}, "on_each_pair's_order": {"agree": 2, "disagree": 1}, "mean_difference": 0.058, "mean_absolute_difference_as_percent_of_the_mean_size": 8.6, "mean_absolute_difference_in_changes_between_members_as_percent_of_their_mean_size": 87.1}}}]}